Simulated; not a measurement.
{"property": "XPS core-level shifts at a defect", "host": "monoclinic ZrO₂", "formula": "ZrO2", "space_group": "P2_1/c", "defect": "Re on a site of Zr", "symbol": "Re_Zr(+3)", "charge": 3, "series": ["Core-level shifts of the host's atoms around a guest on a site of Zr in monoclinic ZrO₂"], "method": "Every value is calculated by DFT, and not measured, in the plane-wave PAW program VASP 6.6.1. The cell has 144 sites, on a lattice from r²SCAN in our DFT code, with one mean-value k-point, a cutoff of 410 eV and the PAW files O, Re_pv and Zr_sv. The start is the lowest state of this charge in an earlier search of many sites, shapes and spins, in r²SCAN and HSE06. Its relaxation is in the meta-GGA r²SCAN, as a closed shell. That state's bonds, charges and core levels are used to choose at most three atoms, within 5.5 Å of the defect. On that structure, r²SCAN, the screened hybrid HSE06 and the GGA PBEsol give each one's binding energy as the difference of two total energies (ΔSCF), without and with a whole core hole. Its electron leaves the cell, the valence electrons relax, and the atoms and the other core electrons are held. The hole has no spin, and there is no spin–orbit coupling. Such an energy holds a constant of the PAW file, so only its shift is given, from a reference in the same supercell. Our own code aligns each cell with the perfect one by its far atoms' core levels, and takes out the potential of a charged defect's images, as Kumagai and Oba's point charges (Phys. Rev. B 89, 195205) in the crystal's calculated static permittivity. Bader charges are from critic2, with the smooth valence density summed in the whole density's basins, so they can differ from all-electron ones. The warm-ups start from neutral atoms' density, which in a charged cell draws a harmless warning from VASP's mixer (BRMIX).", "definitions": "A positive shift is to a higher binding energy. It's that between two peaks of one sample, with one Fermi level, in the limit of few defects. A defect that moves the Fermi level also moves all the peaks together, which isn't counted. A charged defect's own potential is counted, with no screening by free carriers or by a nearby defect of the other sign. The initial-state part is from the Kohn–Sham core level in the ground state, and the screening part is the rest, which is negative where the electrons screen the hole better than at the reference. The final state is the one that an SCF with a closed shell reached, and there are no satellites, widths or intensities. Few atoms lie beside a dilute defect, so a shift doesn't show that its peak could be seen. A small v is a vacancy.", "lab_check": "This method missed its lab check, whose mark was a mean miss of 25%. On 36 shifts of a host's atom with one or two known bonds changed, r²SCAN's mean miss was 0.63 eV, or 56% of the measured shifts' mean size (59% in HSE06 and 52% in PBEsol). Of the 34 that were measured at 0.3 eV or more, it gave 33 the right sign and 1 almost no shift, but it gave the smaller shift of Si–H in silicon the wrong sign. All are lines of O, C, Si, Ge or As, so no metal's line was checked, and none was measured at a lone defect in a bulk crystal. They are of the same bond at a surface, at an interface or in a film, where its strain, screening and charge differ. Our shift was too large in 13 of the 14 where our defect was charged (mostly O–H), and too small in 15 of the 22 where it was neutral. On 6 shifts between two forms of a guest, mostly in heavily doped or implanted samples, r²SCAN's mean miss was 2.55 eV (89%), with every sign right. Most of that miss is from two shifts in SiO₂ between forms of opposite charge, which it made about 2.5 times too large.", "known_error": "In our tests in r²SCAN, a cell about twice as large moved 35 shifts at 16 charged defects by a mean 0.02 eV (1.5% of their mean size) and at most 0.08, and 12 shifts at 6 neutral ones by a mean 0.04 eV (6%) and at most 0.15, at a deep defect in silicon. A cutoff of 600 eV with harder PAW files for the light elements moved 20 shifts by a mean 0.01 eV (0.7%). Like atoms' core levels in the perfect cells differ by up to 0.04 eV, and mostly by under 0.01, so a shift of under 0.1 eV means little. Searching 47 defects again, with three times the random moves, found a state that was over 0.1 eV lower at 5 of their 154 stable charges (3%), all in oxides.", "notes": ["Re's own line isn't given, as this defect is the reference for Re's other forms in this crystal."], "lines": [{"line": "O 1s", "atom": "O2", "which": "the O whose bonds the defect changes most, or one of several such, which is on or near a site of its own, 1.8 Å from the nearest part of the defect", "neighbours_in_r²SCAN": "1 Re at 1.83 Å and 2 Zr at 2.29 to 2.34 Å", "Bader_charge_in_r²SCAN_e": -1.02, "against": "the line of O on the same kind of site in the perfect crystal", "shift_eV": {"r²SCAN": 1.89, "HSE06": 2.05, "PBEsol": 1.77}, "shift_from_the_mean_line_of_all_its_sites_eV": {"r²SCAN": 1.67, "HSE06": 1.8, "PBEsol": 1.55}, "agreement_between_methods": "The three methods agree on the sign. They span 0.28 eV, or 15% of their mean size.", "parts_in_r²SCAN_eV": {"initial_state": 2.56, "screening": -0.67}, "alignment_and_images_included_in_r²SCAN_eV": 0.41, "reference_sites_in_r²SCAN": [{"share": 0.5, "neighbours": "4 Zr at 2.15 to 2.27 Å", "Bader_charge_e": -1.36, "shift_from_the_mean_eV": 0.22}, {"is_this_atom's": true, "share": 0.5, "neighbours": "3 Zr at 2.05 to 2.16 Å", "Bader_charge_e": -1.3, "shift_from_the_mean_eV": -0.22}]}, {"line": "Zr 3d", "atom": "Zr17", "which": "of the Zr at and around the defect, the one with the largest initial-state shift, which is on or near a site of its own, 4.0 Å from the nearest part of the defect", "neighbours_in_r²SCAN": "7 O at 2.04 to 2.31 Å", "Bader_charge_in_r²SCAN_e": 2.68, "against": "the line of Zr in the perfect crystal", "shift_eV": {"r²SCAN": 0.68, "HSE06": 0.71, "PBEsol": 0.66}, "agreement_between_methods": "The three methods agree on the sign. They span 0.05 eV, or 7% of their mean size.", "parts_in_r²SCAN_eV": {"initial_state": 0.69, "screening": -0.01}, "alignment_and_images_included_in_r²SCAN_eV": 0.38, "reference_sites_in_r²SCAN": [{"neighbours": "7 O at 2.05 to 2.27 Å", "Bader_charge_e": 2.66}]}], "structure_in_r²SCAN": {"shape": "One Re lies on a 7-fold site of Zr, with 7 O at 1.83 to 2.19 Å.", "largest_force_eV_per_Å": 0.03, "triplet_above_the_closed_shell_at_this_structure_and_k_point_eV": 1.74, "nearest_and_most_shifted_atoms": {"columns": "atom, x, y and z (Å from the defect's middle), Bader charge (e), and initial-state shift (eV; O 1s and Zr 3d) from its own site in the perfect crystal, or for one of the defect's own atoms from its reference", "rows": ["Re1 0.000 0.000 0.000 +2.93 –", "O2 1.098 -1.322 -0.623 -1.02 +2.56", "O3 1.497 1.060 0.255 -1.04 +2.11", "O4 -0.587 1.331 -1.226 -1.12 +1.93", "O5 -1.454 -0.984 0.839 -1.16 +1.74", "O6 0.667 -0.564 1.815 -1.16 +1.42", "O7 -1.070 -0.996 -1.598 -1.24 +1.09", "O8 -1.032 1.511 1.212 -1.27 +0.79", "Zr9 2.495 0.459 2.257 +2.67 +0.65", "Zr10 -0.431 -2.194 2.667 +2.68 +0.61", "Zr11 0.408 -2.185 -2.691 +2.67 +0.57", "Zr12 -2.284 -2.620 -0.456 +2.66 +0.47", "Zr13 -2.269 2.654 -0.376 +2.67 +0.52", "Zr14 -2.705 0.497 2.244 +2.66 +0.42", "Zr15 -1.844 0.443 -3.080 +2.67 +0.51", "O16 -3.442 1.166 0.353 -1.29 +0.47", "Zr17 2.946 2.701 -0.473 +2.68 +0.69"]}, "primitive_cell_Å": ["5.1534 0.0000 -0.0098", "0.0000 5.2249 0.0000", "-0.8617 0.0000 5.2606"], "supercell_matrix": [[-1, -2, -1], [1, -2, 1], [-2, 1, 1]], "nearest_image_Å": 12.5}, "run_times": ["r²SCAN relaxation in VASP, with core levels and a triplet's single point (144 atoms): 855 s on 16 vCPUs (AMD EPYC).", "r²SCAN relaxation of the perfect cell in VASP, with core levels and Bader charges (144 atoms): 405 s on 16 vCPUs (AMD EPYC).", "r²SCAN single point in VASP, and its Bader charges in critic2, 2 runs (144 atoms): 312 to 379 s each on 16 vCPUs (AMD EPYC).", "r²SCAN single points without a core hole and with each, in VASP, from a semilocal warm-up, 3 runs (144 atoms): 577 to 655 s each on 16 vCPUs (AMD EPYC).", "HSE06 single point without a core hole, in VASP, from a semilocal warm-up, 2 runs (144 atoms): 1,351 to 7,731 s each on 16 vCPUs (AMD EPYC, Intel Xeon).", "HSE06 single point with a core hole, in VASP, from a semilocal warm-up, 5 runs (144 atoms): 1,145 to 9,880 s each on 16 vCPUs (AMD EPYC, Intel Xeon).", "PBEsol single points without a core hole and with each, in VASP, from a semilocal warm-up, 3 runs (144 atoms): 239 to 988 s each on 16 vCPUs (AMD EPYC).", "PBEsol single point without a core hole, in VASP, from a semilocal warm-up (144 atoms): 140 s on 16 vCPUs (AMD EPYC)."]}